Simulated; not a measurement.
{"material": "amorphous Ga₀.₇La₀.₃O₁.₅ on 4H-SiC", "family": "amorphous insulators on GaN and silicon carbide", "design": {"channel": "4H-SiC", "host": "Ga", "guest": "La", "share": 0.3, "nitrogen": 0}, "what": "one cell of amorphous Ga₀.₇La₀.₃O₁.₅", "formula": "Ga31La13O66", "method": "Quenched from the melt with the learned potential PET-MAD, which also gave the vibrations, and relaxed with its cell in r²SCAN (our DFT code). The gap with vibrations is from one snapshot, so its difference from the gap at rest is noisy. A gap is at Γ. It passes over one filled level for every 20 anions, and up to as many empty ones that are spread over fewer than ten atoms. The optical permittivity is from r²SCAN in VASP.", "check_against_measurements": {"summary": "Barriers for holes were compared with 18 photoemission values from three groups, mostly of simple oxides on GaN. A change of insulator within one group's values was 0.63 eV off, against 1.03 eV for predicting no change, but among the metal oxides alone it was hardly better than predicting no change. Barriers for electrons failed the same check (1.6 eV off, no better than no change), and oxynitrides, the interface's own dipole and the other properties are unchecked.", "properties": {"barrier for holes": {"bar": "missed, with an error in a change of 0.63 eV, where 0.5 was allowed and predicting no change gives 1.03", "least_change_taken_as_resolved": "0.65 eV"}}, "failed": {"barrier for electrons": "an error in a change of 1.63 eV, against a bar of 0.50 and 1.60 for predicting no change"}}, "known_limit": "Against 12 measured cases on GaN and SiC, ten of this method's conduction edges were within about 0.8 eV, as often high as low. MgO's was about 3 eV too low, and that of an oxide of Al and Ti 1.5 eV too high. So a change in the barrier for electrons between insulators was no better than predicting none.", "caveats": ["By our own rule, a cell is partly crystallised if its cations' strongest Bragg peak is over half a perfect crystal's. Glassy ones have 0.15 to 0.4 of it, and some lie between.", "The hybrid's gaps of these glasses can miss those of real films by about 2 eV either way. Silica's is 9.9 eV against a measured 8.9 (Afanas'ev and Stesmans, 2000), and MgO's barriers on GaN are 2.3 eV for holes and 0.1 for electrons, against a measured 1.2 and 2.8 (Supardan and colleagues, 2019)."], "quench_ps": 13.8, "partly_crystallised": false, "density_g_cm3": 5.408, "optical_permittivity_zz": 3.597, "gap_ev": {"r2scan": 3.362, "hse06": 4.438, "dielectric_dependent_pbe0": 5.441, "dielectric_dependent_pbe0_with_vibrations": 5.312}, "cations": {"Ga": {"anions_around": 4.355, "median_bond_angstrom": 1.876}, "La": {"anions_around": 7.077, "median_bond_angstrom": 2.531}}, "largest_force_left_ev_angstrom": 0.038, "structure_from_learned_potential": {"lattice_angstrom": [[11.55, 0.0, 0.0], [0.0, 11.55, 0.0], [0.0, 0.0, 11.55]], "sites_fractional": [["O", 0.9759, 0.8042, 0.1795], ["O", 0.4094, 0.8847, 0.4825], ["O", 0.3635, 0.0313, 0.6849], ["La", 0.2864, 0.0954, 0.1209], ["O", 0.8437, 0.6181, 0.5269], ["Ga", 0.5753, 0.0735, 0.0407], ["O", 0.9399, 0.8234, 0.6567], ["O", 0.7198, 0.7543, 0.6969], ["O", 0.8915, 0.3818, 0.7036], ["La", 0.8599, 0.1754, 0.2042], ["O", 0.1359, 0.2417, 0.9268], ["Ga", 0.5088, 0.086, 0.6249], ["O", 0.4691, 0.3124, 0.1358], ["O", 0.9343, 0.0201, 0.3164], ["Ga", 0.4626, 0.2253, 0.8615], ["O", 0.5625, 0.1081, 0.4772], ["Ga", 0.066, 0.3887, 0.32], ["Ga", 0.5321, 0.6598, 0.4671], ["Ga", 0.7721, 0.7591, 0.5364], ["Ga", 0.2542, 0.2119, 0.4223], ["Ga", 0.1858, 0.3173, 0.7951], ["O", 0.5564, 0.3524, 0.8993], ["O", 0.4319, 0.1167, 0.9722], ["Ga", 0.2572, 0.9072, 0.4261], ["O", 0.2894, 0.6258, 0.9296], ["O", 0.7932, 0.0115, 0.7678], ["O", 0.544, 0.9249, 0.0932], ["O", 0.1204, 0.963, 0.7141], ["O", 0.668, 0.1323, 0.9258], ["O", 0.3622, 0.3255, 0.4652], ["O", 0.7555, 0.3527, 0.172], ["Ga", 0.4086, 0.8756, 0.6445], ["O", 0.1549, 0.2231, 0.67], ["O", 0.1022, 0.8746, 0.4797], ["O", 0.3734, 0.6089, 0.4564], ["O", 0.556, 0.58, 0.6036], ["Ga", 0.6942, 0.5832, 0.9702], ["Ga", 0.9064, 0.6687, 0.1238], ["Ga", 0.4175, 0.3418, 0.3024], ["O", 0.0338, 0.6271, 0.0296], ["La", 0.9992, 0.3997, 0.0048], ["O", 0.8888, 0.5816, 0.2492], ["O", 0.343, 0.3313, 0.8195], ["O", 0.5654, 0.5875, 0.0766], ["O", 0.228, 0.7567, 0.3397], ["Ga", 0.3108, 0.8135, 0.2053], ["O", 0.5749, 0.6031, 0.8651], ["Ga", 0.0392, 0.1251, 0.9545], ["La", 0.0803, 0.8524, 0.9919], ["O", 0.8045, 0.4873, 0.9086], ["O", 0.6262, 0.7886, 0.4722], ["O", 0.6348, 0.1266, 0.1827], ["O", 0.658, 0.341, 0.5847], ["Ga", 0.9705, 0.9621, 0.4632], ["Ga", 0.5807, 0.6735, 0.7261], ["O", 0.3213, 0.9608, 0.2767], ["La", 0.4493, 0.7769, 0.9589], ["Ga", 0.6156, 0.2863, 0.1848], ["Ga", 0.1054, 0.8061, 0.6533], ["O", 0.7177, 0.8499, 0.2286], ["O", 0.307, 0.5422, 0.689], ["O", 0.8008, 0.2411, 0.4016], ["Ga", 0.8654, 0.8857, 0.2631], ["La", 0.9312, 0.5766, 0.7082], ["O", 0.6089, 0.5816, 0.3519], ["La", 0.5501, 0.9321, 0.332], ["O", 0.5761, 0.3233, 0.3419], ["O", 0.5686, 0.9466, 0.6653], ["O", 0.8171, 0.9747, 0.0601], ["Ga", 0.2029, 0.592, 0.8001], ["Ga", 0.523, 0.6092, 0.2251], ["O", 0.8959, 0.2002, 0.9701], ["O", 0.1075, 0.2643, 0.4109], ["Ga", 0.2893, 0.5997, 0.3105], ["O", 0.4631, 0.7566, 0.2483], ["O", 0.003, 0.3234, 0.1896], ["O", 0.9412, 0.0638, 0.5796], ["Ga", 0.6518, 0.2393, 0.4623], ["Ga", 0.2117, 0.0738, 0.6471], ["La", 0.4104, 0.4497, 0.0022], ["Ga", 0.6804, 0.8988, 0.7647], ["Ga", 0.2689, 0.6422, 0.5725], ["Ga", 0.9483, 0.9742, 0.7156], ["O", 0.6397, 0.8536, 0.9105], ["O", 0.9614, 0.4409, 0.4319], ["O", 0.2873, 0.6584, 0.1524], ["La", 0.4539, 0.4005, 0.6271], ["Ga", 0.1878, 0.588, 0.056], ["O", 0.3112, 0.2208, 0.2735], ["O", 0.0993, 0.7161, 0.7996], ["Ga", 0.7036, 0.8586, 0.0648], ["O", 0.0987, 0.0428, 0.0751], ["O", 0.9766, 0.9987, 0.8785], ["O", 0.1987, 0.4336, 0.0496], ["O", 0.2357, 0.0678, 0.4867], ["Ga", 0.8122, 0.0593, 0.9255], ["La", 0.959, 0.2698, 0.5516], ["O", 0.8682, 0.837, 0.4259], ["O", 0.2762, 0.8736, 0.0538], ["O", 0.7805, 0.708, 0.0327], ["La", 0.7727, 0.4608, 0.3624], ["O", 0.5274, 0.2112, 0.7172], ["O", 0.1517, 0.5226, 0.3154], ["La", 0.0178, 0.6666, 0.395], ["La", 0.7242, 0.3113, 0.7997], ["O", 0.2666, 0.7917, 0.6274], ["O", 0.1066, 0.4603, 0.8083], ["O", 0.4026, 0.4966, 0.2514], ["O", 0.4572, 0.7722, 0.7574], ["O", 0.1058, 0.6389, 0.5769]]}, "structure_after_r2scan": {"lattice_angstrom": [[11.468, -0.16, -0.015], [-0.16, 11.634, -0.06], [-0.015, -0.06, 11.563]], "sites_fractional": [["O", 0.9772, 0.8079, 0.1752], ["O", 0.4111, 0.8873, 0.4866], ["O", 0.3601, 0.0328, 0.6845], ["La", 0.2983, 0.0894, 0.1269], ["O", 0.8451, 0.6208, 0.5267], ["Ga", 0.5763, 0.0694, 0.0347], ["O", 0.9356, 0.8228, 0.6513], ["O", 0.7184, 0.7592, 0.6994], ["O", 0.8887, 0.3745, 0.7042], ["La", 0.8539, 0.1729, 0.2026], ["O", 0.1304, 0.2488, 0.923], ["Ga", 0.5063, 0.0891, 0.6261], ["O", 0.4594, 0.3072, 0.1365], ["O", 0.9407, 0.0239, 0.3144], ["Ga", 0.4564, 0.2262, 0.8625], ["O", 0.5601, 0.1074, 0.4781], ["Ga", 0.0641, 0.3887, 0.3237], ["Ga", 0.5407, 0.6595, 0.4699], ["Ga", 0.7841, 0.7646, 0.5434], ["Ga", 0.2491, 0.212, 0.4254], ["Ga", 0.1826, 0.3193, 0.7915], ["O", 0.5537, 0.3507, 0.9077], ["O", 0.432, 0.1132, 0.969], ["Ga", 0.2614, 0.9063, 0.4259], ["O", 0.2876, 0.6263, 0.9284], ["O", 0.7956, 0.0146, 0.7645], ["O", 0.5433, 0.9238, 0.0923], ["O", 0.1192, 0.9596, 0.7131], ["O", 0.6711, 0.1311, 0.9226], ["O", 0.3617, 0.3254, 0.467], ["O", 0.7515, 0.3517, 0.1675], ["Ga", 0.409, 0.8774, 0.6486], ["O", 0.1547, 0.2212, 0.6674], ["O", 0.1062, 0.8726, 0.4795], ["O", 0.377, 0.6152, 0.456], ["O", 0.5566, 0.5805, 0.6061], ["Ga", 0.6921, 0.5829, 0.9698], ["Ga", 0.9068, 0.6712, 0.1212], ["Ga", 0.4135, 0.3414, 0.3034], ["O", 0.0341, 0.6302, 0.0278], ["La", 0.9966, 0.3972, 0.0073], ["O", 0.8918, 0.5809, 0.2439], ["O", 0.3412, 0.3331, 0.8202], ["O", 0.5639, 0.5858, 0.0778], ["O", 0.2288, 0.7547, 0.3381], ["Ga", 0.3151, 0.809, 0.2068], ["O", 0.5731, 0.6033, 0.8649], ["Ga", 0.0443, 0.1244, 0.9551], ["La", 0.0853, 0.8516, 0.9866], ["O", 0.8008, 0.4874, 0.908], ["O", 0.6344, 0.7904, 0.4763], ["O", 0.6296, 0.1274, 0.1785], ["O", 0.6517, 0.3434, 0.5825], ["Ga", 0.9792, 0.9638, 0.4591], ["Ga", 0.5797, 0.6765, 0.7283], ["O", 0.3301, 0.9565, 0.2792], ["La", 0.4519, 0.7725, 0.9621], ["Ga", 0.6091, 0.2847, 0.1801], ["Ga", 0.1042, 0.8031, 0.6507], ["O", 0.7195, 0.8535, 0.2289], ["O", 0.3051, 0.5436, 0.6868], ["O", 0.7951, 0.2391, 0.3998], ["Ga", 0.87, 0.8872, 0.2625], ["La", 0.9307, 0.5679, 0.7024], ["O", 0.6139, 0.5827, 0.3523], ["La", 0.5548, 0.9298, 0.3383], ["O", 0.5735, 0.3221, 0.3383], ["O", 0.5665, 0.9533, 0.6699], ["O", 0.8152, 0.9822, 0.0623], ["Ga", 0.2013, 0.5932, 0.7978], ["Ga", 0.5251, 0.6096, 0.2273], ["O", 0.9007, 0.1974, 0.9755], ["O", 0.1036, 0.2661, 0.4141], ["Ga", 0.2914, 0.5984, 0.3114], ["O", 0.468, 0.7553, 0.2505], ["O", 0.9969, 0.3242, 0.1933], ["O", 0.9464, 0.0612, 0.5778], ["Ga", 0.6451, 0.2418, 0.4605], ["Ga", 0.2089, 0.0732, 0.6457], ["La", 0.4059, 0.4485, 0.0074], ["Ga", 0.6791, 0.9021, 0.7645], ["Ga", 0.2713, 0.6437, 0.5716], ["Ga", 0.9489, 0.9728, 0.7142], ["O", 0.6435, 0.8578, 0.9114], ["O", 0.9582, 0.4409, 0.4351], ["O", 0.2934, 0.6532, 0.1528], ["La", 0.452, 0.402, 0.6294], ["Ga", 0.1868, 0.591, 0.0549], ["O", 0.3029, 0.221, 0.276], ["O", 0.0964, 0.7144, 0.7965], ["Ga", 0.7047, 0.8615, 0.0664], ["O", 0.1129, 0.0421, 0.0672], ["O", 0.9769, 0.997, 0.8793], ["O", 0.1942, 0.4374, 0.0517], ["O", 0.2317, 0.0672, 0.4851], ["Ga", 0.8151, 0.0592, 0.924], ["La", 0.9521, 0.2649, 0.5492], ["O", 0.8746, 0.8378, 0.4219], ["O", 0.2786, 0.8656, 0.0563], ["O", 0.7785, 0.7098, 0.0337], ["La", 0.7731, 0.4587, 0.3547], ["O", 0.5239, 0.2147, 0.7194], ["O", 0.1515, 0.5222, 0.3196], ["La", 0.0187, 0.6673, 0.3934], ["La", 0.7195, 0.3107, 0.8043], ["O", 0.2673, 0.7907, 0.6315], ["O", 0.1047, 0.46, 0.8047], ["O", 0.4036, 0.4949, 0.2541], ["O", 0.4582, 0.7743, 0.7601], ["O", 0.1061, 0.6391, 0.5742]]}, "run_times": ["r²SCAN and HSE06 on the channel's crystal in our DFT code (8 atoms): 8 s on 16 vCPUs (Intel Xeon).", "melt, quench and vibrations of the glass with PET-MAD, 6 runs (110 atoms): 2,266 to 2,457 s each on 4 vCPUs (AMD EPYC).", "r²SCAN relaxation of the glass in our DFT code, 6 runs (110 atoms): 172 to 294 s each on 16 vCPUs (AMD EPYC, Intel Xeon).", "levels of the glass in our DFT code, once with HSE06 and twice with dielectric-dependent PBE0, 6 runs (110 atoms): 344 to 837 s each on 16 vCPUs (AMD EPYC, Intel Xeon).", "melt and quench of the insulator on the channel with PET-MAD, 10 runs (280 atoms): 800 to 2,913 s each on 16 vCPUs (AMD EPYC).", "r²SCAN relaxation of the stack in our DFT code, 10 runs (376 atoms): 217 to 989 s each on 16 vCPUs (AMD EPYC, Intel Xeon)."]}